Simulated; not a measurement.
{"formula": "Ba3Ge4", "space_group": "P4_2/mnm", "property": "relaxed structure and formation energy", "method": {"name": "r²SCAN", "program": "dft", "known_error": "On alloys and other crystals with few anions or none in our tests, it missed measured formation enthalpies by 0.05 eV per atom and volumes by 1.5% on average. Its competing phases and elements may have used any of our builds. Put on one zero, their energies agreed within 0.13 meV per atom in nine of ten, but about one magnetic run in fifty ended in another state."}, "notes": ["A learned potential took the relaxation's first steps, and DFT finished it. No distortion of lower symmetry was looked for, except any that an order of spins or orbitals brings, so the crystal may be unstable against one.", "The hull is built from a list of measured and predicted phases of these elements, in the same method. Most of those were relaxed by a learned potential and then loosely by DFT, which in a few left the potential's cell as it was.", "A label such as Ba1 counts that element's sites, in the structure's order.", "The formation energy is relative to bcc Ba and diamond Ge."], "caution": "Some of these results are doubtful; see the notes after them.", "structure": {"cell": {"a": 8.642, "c": 12.122}, "sites": [["Ba", "4d", 0, 0.5, 0.25], ["Ba", "4e", 0, 0, 0.1698], ["Ba", "4f", 0.3385, 0.3385, 0], ["Ge", "8i", 0.0921, 0.698, 0], ["Ge", "8j", 0.1984, 0.1984, 0.3505]], "relaxed_in": "r²SCAN", "before_relaxation": {"source": "a calculated one from the Materials Project", "space_group": "P4_2/mnm", "cell": {"a": 8.678, "c": 12.256}, "sites": [["Ba", "4d", 0, 0.5, 0.25], ["Ba", "4e", 0, 0, 0.1696], ["Ba", "4f", 0.3377, 0.3377, 0], ["Ge", "8i", 0.0886, 0.696, 0], ["Ge", "8j", 0.1974, 0.1974, 0.3517]]}}, "values": {"formation_energy_eV_per_atom": -0.687, "energy_above_hull_meV_per_atom": 0, "cohesive_energy_eV_per_atom": 3.78, "band_gap_eV": 0.14, "gap_is_direct": false, "least_direct_gap_eV": 0.16, "density_g_per_cm3": 5.15, "volume_Å3_per_atom": 32.33, "magnetic_order": "none", "dimensions_of_bonding": 3, "is_polar": false, "nearest_neighbours_Å": {"Ge–Ge": 2.56, "Ba–Ge": 3.27}, "neighbours": {"Ba1": "8 Ge (4 at 3.35 and 4 at 3.57 Å)", "Ba2": "8 Ge (2 at 3.27, 4 at 3.42 and 2 at 3.69 Å)", "Ba3": "8 Ge (4 at 3.61, 2 at 3.73 and 2 at 3.77 Å) and 1 Ba at 3.95 Å", "Ge1": "3 Ge (2 at 2.56 and 1 at 2.57 Å) and 6 Ba at 3.42 to 3.77 Å", "Ge2": "2 Ge at 2.56 Å (60° apart) and 6 Ba at 3.27 to 3.69 Å [1 more Ge at 3.62 Å]"}, "lowest_mixture_of_other_formulas": [{"formula": "BaGe", "space_group": "Cmcm", "share_of_atoms": 0.571, "formation_energy_eV_per_atom": -0.719, "structure_is_from": "the Materials Project"}, {"formula": "BaGe2", "space_group": "Pnma", "share_of_atoms": 0.429, "formation_energy_eV_per_atom": -0.631, "structure_is_from": "the Materials Project"}], "energy_above_that_mixture_meV_per_atom": -6}, "measured": ["Measured: volume 31.93 Å³/atom (diffraction)."], "notes_on_the_results": {"notes": ["With a gap as narrow as this crystal's, r²SCAN can put the wrong valley lowest, as it does in Ge.", "Another structure of this formula, a measured one (COD 1537183) in space group Cmmm, lies 2 meV per atom above the crystal, which counts as a tie, and its volume is about 2% smaller.", "The relaxed crystal is itself among the listed phases, one from the Materials Project, and the Materials Project or the COD lists a sample in its space group.", "No moments survive from a start with parallel spins.", "The band gap is indirect, from A to Γ. The least direct gap lies at Γ.", "In r²SCAN, a gap as narrow as this crystal's is often half the real one, or less."]}, "run_times": {"relaxation_and_ground_state": ["r²SCAN single point, 3 runs (28 atoms, 18 k-points): from 15 s (light settings) to 33 s (spin-polarised) on 4 vCPUs (AMD EPYC), summing to 69 s.", "r²SCAN single point (28 atoms, 75 k-points): 15 s on 16 vCPUs (AMD EPYC).", "r²SCAN relaxation (28 atoms, 75 k-points, 6 steps): 24 s on 16 vCPUs (AMD EPYC).", "r²SCAN single point with band energies, 2 runs (28 atoms, 36 k-points): 20 s (bands at 23 k-points) and 26 s (bands at 43 k-points) on 16 vCPUs (AMD EPYC).", "Together these used 27 vCPU-minutes."]}}